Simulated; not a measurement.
{"subject": "A step of wet etching: the Si–C bond of SiF₃–CH₂Si(OH)₃, attacked in water by water, with 3 further water molecules", "context": "The cluster is a free molecule that stands for one site of SiC or SiCO, with no lattice to hold it. The etchant is met in rinses and every aqueous bath. Clusters and etchants are crossed systematically, so this needn't be a workable etch, and one step's rate isn't a film's etch rate.", "cluster_smiles": "O[Si](O)(O)[CH2:2][Si:1](F)(F)F", "etchant_smiles": "[OH2:3]", "numbered_atoms": "1 is the centre, 2 leaves it, and 3 or an atom like it attacks. Protons on N, O, S and halogens are free to move, so the names are of the starting forms.", "total_charge": 0, "method": {"search": "A learned potential (OrbMol-v2), with a correction for the solvent that we fitted to DFT, searched at random for the complexes, intermediates and saddles, with protons passing directly or by way of the other molecules. It kept only paths on which the named etchant breaks the named bond, though a water may bind the centre too, and which leave the cluster's other bonds whole. So an attack by another of the molecules, on another bond or on a capping group may be faster. Most of that search ran on a quicker network that we taught to copy the potential, which then refined the lowest. All structures are closed shells, so no path by way of radicals, or of the solid's own electrons and holes, was searched.", "structures_and_vibrations": "B3LYP-D4 in PySCF, in a C-PCM continuum of water with SMD's radii (but at least 2 Å for metals), then converged the lowest candidates, followed each saddle downhill to both its ends by relaxations in short steps, and gave the vibrations, by differences of its forces. Its basis is def2-SVP on H to F, and def2-TZVP on heavier atoms without the main groups' f functions, with diffuse functions on N, chalcogens and halogens. Every structure, vibration and energy here is from DFT or beyond. ", "energies": "Final energies are single points by PySCF, in the def2-TZVPD basis with density fitting, in SMD's continuum of water at 25 °C, with SMD18's radii for Br and I and at least 2 Å for each metal. Elements past Kr have def2's scalar-relativistic core potentials, and there is no other relativity, no spin–orbit coupling and no counterpoise correction. The second continuum is C-PCM, with 1.2 times the van der Waals radii (1.32 Å for H, and at least 2.4 Å for metals) and no surface tensions. The values in a vacuum are on the same structures. There most ions with two or more negative charges don't bind their last electrons, which only the basis holds in. CCSD(T) is a composite estimate of its basis limit in a vacuum, with ωB97M-V's solvation energy added: Hartree–Fock in quadruple zeta, MP2's correlation extrapolated from triple and quadruple zeta (both by PySCF), and Psi4's DLPNO-CCSD(T) less its local MP2 in triple zeta, with its normal cut-offs, but for a tight one on pairs and looser ones on triples. The bases are jun-cc-pV(n+d)Z for H, B to F and Al to Cl, cc-pwCVnZ for the d block, and aug-cc-pwCVnZ less its highest diffuse shell for the heavier p block, with core potentials from Cu on. The d block's outer cores and the heavier p block's d shells are correlated, and other cores are frozen. On 14 small reactions of ours, the local approximation was 0.014 eV (0.6% of their mean size) from canonical CCSD(T) on average, and at most 0.04 eV (3%), and bound every complex a little too weakly.", "charges_and_bond_orders": "Charges, Wiberg's bond orders (both in intrinsic atomic orbitals) and frontier levels are ωB97M-V's in SMD. Atoms are numbered by their lines in that point's own structure, and angles are in degrees.", "free_energies": "A free energy adds to each method's energy the zero-point and thermal terms of a rigid rotor and harmonic oscillator, with Grimme's free-rotor entropy for soft modes, at 1 mol/L. Each state is the lowest arrangement that was found for it, with no symmetry number or entropy of conformers, so values are for one bond. Changes of conformer and of hydrogen bonds, the moves of protons away from an intermediate's centre or within the reactants' and products' complexes, and a metal's uptake of water are all taken to be fast.", "barriers_and_rates": "The barrier is the largest rise in free energy along the path, from the separate reactants, their complex, or any intermediate that is reached before that rise's top. B3LYP-D4, with estimated thermal terms, judges which minima off the path are so reached. But where such a minimum seemed deep enough to raise the barrier, and its way in lay within about 30 kJ/mol of that top, ωB97M-V at 25 °C settles it for all methods. Every method's barrier is along the path that is lowest by ωB97M-V, which needn't be its own lowest. Rates are Eyring's, with no tunnelling or recrossing. The continuum is that of pure water at 25 °C at every temperature, which is a rough stand-in for a hot or concentrated bath, and its own entropy is counted in the energy. Bringing molecules together costs a gas's entropy here, so a barrier from the separate reactants probably grows too fast with temperature, by roughly 15 kJ/mol in 100 K, and these rates give no reliable activation energy."}, "known_errors": "These calculations missed their check against measurements, in every method. On 31 measured rates of molecules in water, ωB97M-V's barriers are 13 kJ/mol (17%) off on average, which is over a hundredfold in rate. It orders 49 of 53 clearly different pairs of molecules' rates rightly, but its differences are about as far off as the measured ones are large. Against 19 etch rates of Si, Ge and their compounds, each taken as one site's barrier, it's 27 kJ/mol (30%) off, and orders only 16 of 21 clear pairs rightly, so it doesn't predict selectivities. Its 22 activation energies are 30 kJ/mol (51%) too low on average. No molecule tested an oxidation, fluoride's attack on Si, or any bond of Si or Ge but Si–O, and nothing tested HfO₂, ZrO₂, a low-k film or any III–V compound but AlN. In our own tests, three new searches in place of the one, with an earlier and less thorough way of following them up, moved 102 barriers by 4 kJ/mol (6%) on average, 13 of them by over 10, and by at most 26. Converging and vibrating the structures again in a triple-zeta basis on every atom moved 21 smaller cases' barriers by 1.2 kJ/mol (1.4%) on average, and by at most 4. The forces leave out the grid's response. Adding it, on a finer grid, moved 34 structures' free energies by 0.3 kJ/mol on average (0.4% of a typical barrier), and by at most 3.", "separate_reactants": {"about": "The zero of every level is the cluster alone at 1 mol/L, and the etchant together with its waters at 13.8 mol/L, which is pure water's 55.3 shared among such clusters, each in the continuum.", "cluster": {"centre": "Si6", "centre's_charge": 2.04, "centre's_neighbours": [{"atoms": "Si6–C5", "group": "CH₂(Si), which leaves", "length_ang": 1.814, "bond_order": 0.82, "charge": -1.23}, {"atoms": "Si6–F7", "group": "F", "length_ang": 1.598, "bond_order": 0.65, "charge": -0.57, "hydrogen_bonds_accepted": 0, "angle_from_the_leaving_atom": 113}, {"atoms": "Si6–F8", "group": "F", "length_ang": 1.598, "bond_order": 0.66, "charge": -0.57, "hydrogen_bonds_accepted": 0, "angle_from_the_leaving_atom": 113}, {"atoms": "Si6–F9", "group": "F", "length_ang": 1.597, "bond_order": 0.66, "charge": -0.57, "hydrogen_bonds_accepted": 0, "angle_from_the_leaving_atom": 114}], "highest_filled_eV": -11.452, "lowest_empty_eV": 0.594}, "etchant_with_its_waters": {"molecules": "4 H₂O", "highest_filled_eV": -11.552}}, "mechanism": "associative: the centre takes a new group, and the bond breaks afterwards", "lowest_path_found": [{"point": "the reactants' complex", "molecules": "Si₂CH₅O₃F₃ + 4 H₂O", "free_energy_at_25_C_kJ_per_mol": {"ωB97M-V": 8.1, "PBE0-D3(BJ)": 3.9, "r²SCAN-D4": 2.2, "LC-ωPBE-D3(BJ)": 8.8, "ωB97M-V in C-PCM": 11.3}, "energy_without_thermal_terms_by_ωB97M-V_kJ_per_mol": -40.4, "centre": "Si6", "centre's_charge": 2.03, "centre's_neighbours": [{"atoms": "Si6–C5", "group": "CH₂(Si), which leaves", "length_ang": 1.81, "bond_order": 0.84, "charge": -1.23}, {"atoms": "Si6–F7", "group": "F", "length_ang": 1.598, "bond_order": 0.65, "charge": -0.57, "hydrogen_bonds_accepted": 0, "angle_from_the_leaving_atom": 113}, {"atoms": "Si6–F8", "group": "F", "length_ang": 1.599, "bond_order": 0.66, "charge": -0.57, "hydrogen_bonds_accepted": 0, "angle_from_the_leaving_atom": 114}, {"atoms": "Si6–F9", "group": "F", "length_ang": 1.599, "bond_order": 0.65, "charge": -0.57, "hydrogen_bonds_accepted": 0, "angle_from_the_leaving_atom": 114}], "imaginary_modes_counted_as_real_per_cm": ["11i"]}, {"point": "held point 1", "what": "No lower saddle was found for this part, in which Si6–O11 forms. In its place this is the structure relaxed with Si6–O11 held apart, from which DFT falls to the bonded side when it's let go.", "force_left_on_that_bond_eV_per_ang": 0.0, "free_energy_at_25_C_kJ_per_mol": {"ωB97M-V": 20.9, "PBE0-D3(BJ)": 21.2, "r²SCAN-D4": 17.7, "LC-ωPBE-D3(BJ)": 23.8, "ωB97M-V in C-PCM": 24.8}, "energy_without_thermal_terms_by_ωB97M-V_kJ_per_mol": -30.7, "centre": "Si6", "centre's_charge": 2.02, "centre's_neighbours": [{"atoms": "Si6–C5", "group": "CH₂(Si), which leaves", "length_ang": 1.818, "bond_order": 0.83, "charge": -1.22}, {"atoms": "Si6–F7", "group": "F", "length_ang": 1.597, "bond_order": 0.66, "charge": -0.57, "hydrogen_bonds_accepted": 0, "angle_from_the_leaving_atom": 114}, {"atoms": "Si6–F8", "group": "F", "length_ang": 1.595, "bond_order": 0.65, "charge": -0.57, "hydrogen_bonds_accepted": 0, "angle_from_the_leaving_atom": 116}, {"atoms": "Si6–F9", "group": "F", "length_ang": 1.602, "bond_order": 0.65, "charge": -0.58, "hydrogen_bonds_accepted": 0, "angle_from_the_leaving_atom": 111}, {"atoms": "Si6–O11", "group": "OH₂", "length_ang": 3.37, "bond_order": 0, "charge": -0.84, "hydrogen_bonds_accepted": 0, "angle_from_the_leaving_atom": 79}]}, {"point": "intermediate 1", "what": "an adduct", "molecules": "Si₂CH₇O₄F₃ + 3 H₂O", "free_energy_at_25_C_kJ_per_mol": {"ωB97M-V": 20.6, "PBE0-D3(BJ)": 19.8, "r²SCAN-D4": 12.5, "LC-ωPBE-D3(BJ)": 19.6, "ωB97M-V in C-PCM": 25.6}, "energy_without_thermal_terms_by_ωB97M-V_kJ_per_mol": -41.6, "centre": "Si6", "centre's_charge": 1.94, "centre's_neighbours": [{"atoms": "Si6–C5", "group": "CH₂(Si), which leaves", "length_ang": 1.862, "bond_order": 0.76, "charge": -1.2}, {"atoms": "Si6–F7", "group": "F", "length_ang": 1.694, "bond_order": 0.51, "charge": -0.65, "hydrogen_bonds_accepted": 0, "angle_from_the_leaving_atom": 95}, {"atoms": "Si6–F8", "group": "F", "length_ang": 1.718, "bond_order": 0.48, "charge": -0.63, "hydrogen_bonds_accepted": 1, "angle_from_the_leaving_atom": 95}, {"atoms": "Si6–F9", "group": "F", "length_ang": 1.64, "bond_order": 0.62, "charge": -0.59, "hydrogen_bonds_accepted": 0, "angle_from_the_leaving_atom": 121}, {"atoms": "Si6–O13", "group": "OH₂", "length_ang": 1.752, "bond_order": 0.55, "charge": -0.72, "hydrogen_bonds_accepted": 0, "angle_from_the_leaving_atom": 120}]}, {"point": "saddle 1", "what": "Between the two ends of its descents, Si6–C5 breaks, H19 moves from O12 to O10 and H20 moves from O10 to C5.", "unstable_mode_per_cm": "188i", "that_mode_mostly_changes": ["O10–H20"], "free_energy_at_25_C_kJ_per_mol": {"ωB97M-V": 154.6, "PBE0-D3(BJ)": 152.4, "r²SCAN-D4": 134.3, "LC-ωPBE-D3(BJ)": 154.4, "ωB97M-V in C-PCM": 164.4}, "energy_without_thermal_terms_by_ωB97M-V_kJ_per_mol": 107.0, "centre": "Si6", "centre's_charge": 1.94, "centre's_neighbours": [{"atoms": "Si6–C5", "group": "CH₃(Si), which leaves", "length_ang": 1.962, "bond_order": 0.56, "charge": -1.15}, {"atoms": "Si6–F7", "group": "F", "length_ang": 1.694, "bond_order": 0.5, "charge": -0.61, "hydrogen_bonds_accepted": 1, "angle_from_the_leaving_atom": 88}, {"atoms": "Si6–F8", "group": "F", "length_ang": 1.708, "bond_order": 0.49, "charge": -0.62, "hydrogen_bonds_accepted": 1, "angle_from_the_leaving_atom": 88}, {"atoms": "Si6–F9", "group": "F", "length_ang": 1.63, "bond_order": 0.61, "charge": -0.58, "hydrogen_bonds_accepted": 0, "angle_from_the_leaving_atom": 119}, {"atoms": "Si6–O12", "group": "OH", "length_ang": 1.658, "bond_order": 0.74, "charge": -0.9, "hydrogen_bonds_accepted": 0, "angle_from_the_leaving_atom": 123}], "other_changing_bonds": [{"atoms": "C5–H20", "length_ang": 1.216, "bond_order": 0.57}, {"atoms": "O10–H20", "length_ang": 1.538, "bond_order": 0.18}, {"atoms": "O12–H19", "length_ang": 2.3, "bond_order": 0}]}, {"point": "the products' complex", "molecules": "SiH₃O₂F₃ + SiCH₆O₃ + 2 H₂O", "free_energy_at_25_C_kJ_per_mol": {"ωB97M-V": -69.1, "PBE0-D3(BJ)": -67.0, "r²SCAN-D4": -80.0, "LC-ωPBE-D3(BJ)": -66.8, "ωB97M-V in C-PCM": -70.9}, "energy_without_thermal_terms_by_ωB97M-V_kJ_per_mol": -130.0, "centre": "Si6", "centre's_charge": 2.04, "centre's_neighbours": [{"atoms": "Si6–C5", "group": "CH₃(Si), which leaves", "length_ang": 5.256, "bond_order": 0, "charge": -0.95}, {"atoms": "Si6–F7", "group": "F", "length_ang": 1.627, "bond_order": 0.6, "charge": -0.6, "hydrogen_bonds_accepted": 0}, {"atoms": "Si6–F8", "group": "F", "length_ang": 1.674, "bond_order": 0.55, "charge": -0.63, "hydrogen_bonds_accepted": 0}, {"atoms": "Si6–F9", "group": "F", "length_ang": 1.627, "bond_order": 0.6, "charge": -0.6, "hydrogen_bonds_accepted": 0}, {"atoms": "Si6–O11", "group": "OH", "length_ang": 1.659, "bond_order": 0.7, "charge": -0.88, "hydrogen_bonds_accepted": 1}, {"atoms": "Si6–O12", "group": "OH₂", "length_ang": 1.822, "bond_order": 0.46, "charge": -0.73, "hydrogen_bonds_accepted": 0}]}], "barrier": {"at_25_C_kJ_per_mol": {"ωB97M-V": 154.6, "PBE0-D3(BJ)": 152.4, "r²SCAN-D4": 134.3, "LC-ωPBE-D3(BJ)": 154.4, "ωB97M-V in C-PCM": 164.4}, "range_over_the_methods_kJ_per_mol": 30.1, "that_range_as_percent_of_ωB97M-V's_barrier": 19, "by_ωB97M-V_it_runs": "from the separate reactants to saddle 1", "its_parts_by_ωB97M-V_kJ_per_mol": {"energy_in_a_vacuum": 146.0, "the_continuum": -38.9, "zero_point_energy": -0.6, "thermal_enthalpy": -2.0, "minus_T_times_entropy": 50.2}, "the_same_rise_by_the_structures'_B3LYP-D4_kJ_per_mol": 161.4}, "rates": [{"celsius": 25, "barrier_by_ωB97M-V_kJ_per_mol": 154.6, "log10_of_the_rate_per_second_in_pure_water": {"ωB97M-V": -14.3, "PBE0-D3(BJ)": -13.9, "r²SCAN-D4": -10.7, "LC-ωPBE-D3(BJ)": -14.3, "ωB97M-V in C-PCM": -16.0}}, {"celsius": 80, "barrier_by_ωB97M-V_kJ_per_mol": 164.2, "log10_of_the_rate_per_second_in_pure_water": {"ωB97M-V": -11.4, "PBE0-D3(BJ)": -11.1, "r²SCAN-D4": -8.4, "LC-ωPBE-D3(BJ)": -11.4, "ωB97M-V in C-PCM": -12.9}}, {"celsius": 160, "barrier_by_ωB97M-V_kJ_per_mol": 178.3, "log10_of_the_rate_per_second_in_pure_water": {"ωB97M-V": -8.5, "PBE0-D3(BJ)": -8.3, "r²SCAN-D4": -6.1, "LC-ωPBE-D3(BJ)": -8.5, "ωB97M-V in C-PCM": -9.7}}], "another_path": {"mechanism": "associative: the centre takes a new group, and the bond breaks afterwards", "points": ["the reactants' complex", {"point": "saddle 2", "what": "Between the two ends of its descents, Si6–O12 forms, H14 moves from O12 to O1 and H20 moves from O1 to O11.", "unstable_mode_per_cm": "847i", "that_mode_mostly_changes": ["O1–H14", "O12–H14"], "free_energy_at_25_C_kJ_per_mol": {"ωB97M-V": 56.2, "PBE0-D3(BJ)": 45.0, "r²SCAN-D4": 38.5, "LC-ωPBE-D3(BJ)": 48.4, "ωB97M-V in C-PCM": 59.2}, "energy_without_thermal_terms_by_ωB97M-V_kJ_per_mol": 16.0, "centre": "Si6", "centre's_charge": 1.94, "centre's_neighbours": [{"atoms": "Si6–C5", "group": "CH₂(Si), which leaves", "length_ang": 1.869, "bond_order": 0.76, "charge": -1.2}, {"atoms": "Si6–F7", "group": "F", "length_ang": 1.642, "bond_order": 0.59, "charge": -0.6, "hydrogen_bonds_accepted": 0, "angle_from_the_leaving_atom": 118}, {"atoms": "Si6–F8", "group": "F", "length_ang": 1.689, "bond_order": 0.54, "charge": -0.64, "hydrogen_bonds_accepted": 0, "angle_from_the_leaving_atom": 97}, {"atoms": "Si6–F9", "group": "F", "length_ang": 1.642, "bond_order": 0.6, "charge": -0.6, "hydrogen_bonds_accepted": 0, "angle_from_the_leaving_atom": 121}, {"atoms": "Si6–O12", "group": "OH₂", "length_ang": 1.877, "bond_order": 0.43, "charge": -0.79, "hydrogen_bonds_accepted": 0, "angle_from_the_leaving_atom": 92}], "other_changing_bonds": [{"atoms": "O1–H14", "length_ang": 1.233, "bond_order": 0.39}, {"atoms": "O1–H20", "length_ang": 1.354, "bond_order": 0.29}, {"atoms": "O11–H20", "length_ang": 1.094, "bond_order": 0.54}, {"atoms": "O12–H14", "length_ang": 1.19, "bond_order": 0.44}], "other_imaginary_modes_counted_as_real_per_cm": ["9i"]}, {"point": "intermediate 2", "what": "an adduct", "molecules": "Si₂CH₆O₄F₃⁻ + H₃O⁺ + 2 H₂O", "free_energy_at_25_C_kJ_per_mol": {"ωB97M-V": 24.8, "PBE0-D3(BJ)": 20.3, "r²SCAN-D4": 15.3, "LC-ωPBE-D3(BJ)": 22.2, "ωB97M-V in C-PCM": 34.4}, "energy_without_thermal_terms_by_ωB97M-V_kJ_per_mol": -42.1, "centre": "Si6", "centre's_charge": 1.92, "centre's_neighbours": [{"atoms": "Si6–C5", "group": "CH₂(Si), which leaves", "length_ang": 1.872, "bond_order": 0.74, "charge": -1.2}, {"atoms": "Si6–F7", "group": "F", "length_ang": 1.644, "bond_order": 0.6, "charge": -0.6, "hydrogen_bonds_accepted": 0, "angle_from_the_leaving_atom": 118}, {"atoms": "Si6–F8", "group": "F", "length_ang": 1.743, "bond_order": 0.46, "charge": -0.63, "hydrogen_bonds_accepted": 1, "angle_from_the_leaving_atom": 93}, {"atoms": "Si6–F9", "group": "F", "length_ang": 1.721, "bond_order": 0.49, "charge": -0.66, "hydrogen_bonds_accepted": 0, "angle_from_the_leaving_atom": 93}, {"atoms": "Si6–O13", "group": "OH", "length_ang": 1.7, "bond_order": 0.66, "charge": -0.85, "hydrogen_bonds_accepted": 1, "angle_from_the_leaving_atom": 125}]}, {"point": "saddle 3", "what": "Between the two ends of its descents, Si6–C5 breaks, H20 moves from O10 to C5 and H26 moves from O11 to O10.", "unstable_mode_per_cm": "938i", "that_mode_mostly_changes": ["C5–H20", "O10–H20"], "free_energy_at_25_C_kJ_per_mol": {"ωB97M-V": 156.0, "PBE0-D3(BJ)": 148.0, "r²SCAN-D4": 133.9, "LC-ωPBE-D3(BJ)": 162.2, "ωB97M-V in C-PCM": 162.1}, "energy_without_thermal_terms_by_ωB97M-V_kJ_per_mol": 105.8, "centre": "Si6", "centre's_charge": 2.03, "centre's_neighbours": [{"atoms": "Si6–C5", "group": "CH₂(Si), which leaves", "length_ang": 2.489, "bond_order": 0.25, "charge": -1.22}, {"atoms": "Si6–F7", "group": "F", "length_ang": 1.645, "bond_order": 0.58, "charge": -0.62, "hydrogen_bonds_accepted": 0, "angle_from_the_leaving_atom": 172}, {"atoms": "Si6–F8", "group": "F", "length_ang": 1.621, "bond_order": 0.61, "charge": -0.58, "hydrogen_bonds_accepted": 0, "angle_from_the_leaving_atom": 84}, {"atoms": "Si6–F9", "group": "F", "length_ang": 1.615, "bond_order": 0.62, "charge": -0.58, "hydrogen_bonds_accepted": 0, "angle_from_the_leaving_atom": 80}, {"atoms": "Si6–O12", "group": "OH", "length_ang": 1.622, "bond_order": 0.8, "charge": -0.92, "hydrogen_bonds_accepted": 0, "angle_from_the_leaving_atom": 91}], "other_changing_bonds": [{"atoms": "C5–H20", "length_ang": 1.524, "bond_order": 0.31}, {"atoms": "O10–H20", "length_ang": 1.168, "bond_order": 0.48}]}, "the products' complex"], "barrier_at_25_C_kJ_per_mol": {"ωB97M-V": 156.0, "PBE0-D3(BJ)": 148.0, "r²SCAN-D4": 133.9, "LC-ωPBE-D3(BJ)": 162.2, "ωB97M-V in C-PCM": 162.1}}, "net_reaction": {"about": "That bond's reaction with the neutral reagent, between separate molecules in the continuum with no explicit water, each at 1 mol/L but for water, which is pure. Against eight measured equilibria, ωB97M-V's net reactions are 28 kJ/mol (109%) too favourable for the four in which HF replaces a borate's OH, and 6 (47%) off on average for the rest.", "smiles": "O + O[Si](O)(O)C[Si](F)(F)F >> C[Si](O)(O)O + O[Si](F)(F)F", "free_energy_at_25_C_kJ_per_mol": {"ωB97M-V": -83.7, "PBE0-D3(BJ)": -78.6, "r²SCAN-D4": -87.8, "LC-ωPBE-D3(BJ)": -77.4, "CCSD(T)": -87.0, "ωB97M-V in C-PCM": -90.2}, "energy_without_thermal_terms_by_ωB97M-V_kJ_per_mol": -65.0}, "other_saddles_or_held_points": {"about": "These are the structures' own B3LYP-D4 energies, with no thermal terms, above the reactants' complex. None is on the paths above.", "list": [{"between": ["intermediate 1", "an adduct"], "is_a_saddle": true, "energy_kJ_per_mol": 38.6, "changing_bonds_ang": ["Si–O 3.03"]}, {"between": ["the reactants' complex", "an adduct"], "is_a_saddle": true, "energy_kJ_per_mol": 126.0, "changing_bonds_ang": ["Si–O 2.04", "Si–O 2.70", "O–H 1.44", "O–H 1.06"]}, {"between": ["the products' complex", "an adduct"], "is_a_saddle": true, "energy_kJ_per_mol": 161.2, "changing_bonds_ang": ["C–Si 2.24", "C–H 1.46", "O–H 1.18"]}, {"between": ["the products' complex", "an adduct"], "is_a_saddle": true, "energy_kJ_per_mol": 166.9, "changing_bonds_ang": ["C–Si 2.42", "C–H 1.52", "O–H 1.15"]}]}, "starts_in_the_search": 8476, "series": ["SiF₃ bound to a bridging C, in which what changes is the group that leaves", "SiF₃–CH₂Si(OH)₃ with each etchant"], "structures_ang": {"the separate cluster": ["O 1.701 0.950 0.247", "Si 0.102 0.918 0.600", "O -0.606 2.399 0.571", "O -0.046 0.372 2.138", "C -0.669 -0.225 -0.651", "Si 0.115 -1.838 -0.925", "F 0.416 -2.635 0.427", "F -0.776 -2.829 -1.806", "F 1.514 -1.746 -1.689", "H 2.300 1.510 0.765", "H -0.716 2.857 -0.277", "H -0.913 0.385 2.571", "H -0.707 0.291 -1.627", "H -1.715 -0.408 -0.345"], "the reactants' complex": ["O 2.397 -1.192 -0.101", "Si 1.112 -0.291 0.338", "O -0.232 -1.244 0.341", "O 1.463 0.286 1.824", "C 0.862 1.097 -0.901", "Si -0.686 2.034 -0.887", "F -1.958 1.160 -1.303", "F -0.693 3.273 -1.897", "F -1.047 2.664 0.538", "O -0.623 1.351 3.234", "O -2.286 -0.331 1.782", "O 2.029 -2.353 -2.511", "O -0.709 -2.278 -2.188", "H 2.353 -1.622 -0.998", "H -1.033 -0.960 0.868", "H 0.748 0.702 2.364", "H 1.695 1.816 -0.797", "H 0.946 0.656 -1.911", "H -0.778 2.287 3.029", "H 2.305 -1.784 -3.246", "H -2.704 -1.000 2.345", "H -1.810 0.269 2.401", "H -0.569 1.305 4.202", "H 1.040 -2.341 -2.532", "H -0.666 -1.906 -1.277", "H -1.155 -1.597 -2.715"], "held point 1": ["O 0.806 -1.282 0.532", "Si -0.380 -1.452 -0.577", "O -1.803 -1.399 0.265", "O -0.173 -2.874 -1.360", "C -0.317 -0.133 -1.892", "Si -1.181 1.438 -1.596", "F -0.577 2.670 -2.414", "F -1.275 1.924 -0.080", "F -2.709 1.343 -2.068", "O 0.598 0.747 2.245", "O 1.762 2.033 -0.067", "O 3.181 -0.364 -0.674", "O -2.030 0.156 2.598", "H 0.757 -0.550 1.211", "H -2.643 -1.544 -0.200", "H -0.102 -3.692 -0.844", "H -0.752 -0.548 -2.819", "H 0.743 0.082 -2.105", "H -0.358 0.644 2.488", "H 1.097 0.663 3.071", "H 1.315 1.707 0.738", "H 2.327 1.278 -0.335", "H 3.971 -0.518 -0.134", "H 2.457 -0.835 -0.208", "H -2.644 0.890 2.448", "H -2.069 -0.383 1.778"], "intermediate 1": ["O -2.005 1.083 -1.049", "Si -1.843 0.134 0.308", "O -3.306 0.018 1.061", "O -1.361 -1.287 -0.337", "C -0.674 0.832 1.560", "Si 1.065 1.177 0.993", "F 0.676 2.637 0.227", "F 1.711 -0.297 1.595", "F 2.126 1.977 1.955", "O 2.244 -1.778 -1.131", "O 0.613 -2.678 0.891", "O 0.264 1.378 -2.616", "O 1.594 0.626 -0.584", "H -2.475 1.926 -0.955", "H -4.053 -0.354 0.568", "H -0.721 -1.862 0.150", "H -1.125 1.780 1.901", "H -0.668 0.140 2.418", "H 1.943 -1.988 -2.030", "H 1.694 -2.333 -0.532", "H 1.010 -1.970 1.437", "H 0.526 -3.457 1.461", "H -0.630 1.339 -2.199", "H 1.138 1.012 -1.427", "H 0.384 2.300 -2.891", "H 1.872 -0.353 -0.772"], "saddle 1": ["O 1.449 2.694 0.721", "Si 0.630 1.689 -0.275", "O -0.849 2.212 -0.650", "O 1.586 1.555 -1.559", "C 0.526 0.015 0.736", "Si -0.564 -1.200 -0.352", "F -1.902 -0.723 0.571", "F 0.852 -1.594 -1.222", "F -1.260 -0.641 -1.715", "O 0.801 -2.155 2.400", "O 1.225 -0.156 -3.560", "O -0.840 -2.782 0.062", "O -2.909 1.799 0.966", "H 1.004 3.052 1.504", "H -1.621 2.137 -0.018", "H 2.047 -0.312 -4.050", "H 0.101 0.534 1.615", "H 1.635 0.002 0.756", "H 0.164 -2.841 2.131", "H 0.606 -0.989 1.415", "H 1.423 0.955 -2.340", "H 1.128 -0.926 -2.968", "H -2.788 2.119 1.874", "H -0.224 -3.418 -0.331", "H -2.730 0.839 1.008", "H 0.511 -1.865 3.281"], "the products' complex": ["O -1.561 0.490 -0.104", "Si -1.772 -1.068 -0.584", "O -3.402 -1.253 -0.451", "O -1.002 -2.117 0.452", "C -1.070 -1.405 -2.252", "Si 2.097 2.049 0.130", "F 1.987 3.126 1.343", "F 2.630 3.234 -0.925", "F 3.466 1.195 -0.081", "O 1.721 -1.706 0.667", "O 0.752 1.689 -0.773", "O 1.623 0.778 1.347", "O -0.705 0.969 2.477", "H -0.715 0.934 -0.371", "H -3.781 -2.135 -0.580", "H -1.308 -2.169 1.372", "H -1.514 -0.734 -3.004", "H -1.263 -2.446 -2.555", "H 0.772 -1.954 0.560", "H 0.643 2.216 -1.580", "H -0.933 1.850 2.813", "H 0.020 -1.245 -2.247", "H 2.122 -1.843 -0.206", "H 1.688 -0.200 1.058", "H -1.235 0.851 1.656", "H 0.739 0.894 1.836"], "saddle 2": ["O 0.072 -0.546 0.028", "Si -0.337 0.983 -0.357", "O 0.943 1.909 -0.842", "O -0.837 1.708 1.049", "C -1.648 0.863 -1.667", "Si -1.351 -0.449 -2.964", "F 0.202 -0.773 -3.390", "F -1.514 0.555 -4.312", "F -2.589 -1.379 -3.512", "O -0.068 0.674 3.501", "O 1.040 -1.263 2.158", "O -1.096 -1.785 -1.670", "O 3.641 -0.913 2.050", "H -0.497 -1.301 -0.763", "H 1.314 1.760 -1.725", "H 4.089 -1.664 1.629", "H -2.574 0.569 -1.138", "H -1.832 1.844 -2.130", "H -0.428 1.112 2.694", "H 0.627 -0.974 1.187", "H 0.657 -0.575 2.798", "H 3.869 -0.148 1.497", "H 2.040 -1.128 2.121", "H -0.963 2.670 1.056", "H -0.844 0.420 4.025", "H -1.917 -2.171 -1.327"], "intermediate 2": ["O -1.593 0.676 -1.114", "Si -1.741 0.236 0.486", "O -3.289 0.516 0.980", "O -1.499 -1.381 0.486", "C -0.632 1.196 1.604", "Si 1.094 1.627 1.023", "F 2.047 2.497 2.042", "F 1.778 0.174 1.703", "F 0.580 3.087 0.272", "O 1.755 -1.205 -1.452", "O 1.077 -2.241 0.828", "O -0.327 -0.949 -2.888", "O 1.783 1.145 -0.454", "H -1.687 1.609 -1.359", "H -4.013 0.070 0.514", "H -0.596 -1.756 0.605", "H -1.161 2.142 1.813", "H -0.578 0.635 2.552", "H 0.916 -1.180 -2.062", "H 1.529 -1.776 -0.649", "H 1.428 -1.482 1.347", "H 1.383 -3.056 1.257", "H -0.852 -1.757 -2.999", "H -0.866 -0.358 -2.304", "H 1.635 1.785 -1.168", "H 1.829 -0.254 -1.062"], "saddle 3": ["O 0.996 0.393 -1.512", "Si -0.542 0.099 -0.938", "O -1.691 0.935 -1.795", "O -0.829 -1.472 -1.335", "C -0.674 0.626 0.779", "Si -0.634 3.114 0.728", "F -0.488 4.745 0.891", "F 0.868 2.902 0.157", "F -0.845 2.870 2.311", "O -0.409 -1.752 2.005", "O 0.872 -3.088 0.192", "O -1.892 3.143 -0.295", "O 2.871 -1.523 -0.688", "H 1.374 1.253 -1.266", "H -1.910 0.700 -2.709", "H -0.287 -2.166 -0.902", "H 0.209 0.801 1.400", "H -1.640 0.698 1.290", "H -1.291 -2.145 2.130", "H -0.544 -0.747 1.426", "H 1.711 -2.635 -0.099", "H 1.045 -4.041 0.211", "H 2.289 -0.821 -1.060", "H -2.037 2.354 -0.868", "H 3.369 -1.867 -1.446", "H 0.110 -2.374 1.389"]}, "run_times": ["search by a learned potential (OrbMol-v2) plus a model of solvation (26 atoms): 718 s on 32 vCPUs (AMD EPYC).", "convergence of saddles, with the descents to their ends, by B3LYP-D4 in C-PCM water, in PySCF, 9 runs (26 atoms): 492 to 1,882 s each on 8 vCPUs (AMD EPYC, Intel Xeon).", "relaxation of the lowest candidates by B3LYP-D4 in C-PCM water, in PySCF, 5 runs (26 atoms): 344 to 524 s each on 8 vCPUs (AMD EPYC, Intel Xeon).", "vibrations by B3LYP-D4 in C-PCM water, in PySCF, 10 runs (14 to 26 atoms): 194 to 2,362 s each on 16 vCPUs (AMD EPYC, Intel Xeon).", "def2-TZVPD single points in PySCF, in four functionals in SMD water, and in ωB97M-V also in C-PCM and a vacuum, 11 runs (26 atoms): 459 to 637 s each on 8 vCPUs (AMD EPYC, Intel Xeon).", "search by a learned potential (OrbMol-v2) plus a model of solvation, 4 runs (11 to 14 atoms): 84 to 287 s each on 16 vCPUs (AMD EPYC, Intel Xeon).", "relaxation of the lowest candidates by B3LYP-D4 in C-PCM water, in PySCF, 5 runs (3 to 14 atoms): 16 to 234 s each on 4 vCPUs (AMD EPYC).", "vibrations by B3LYP-D4 in C-PCM water, in PySCF, 4 runs (3 to 12 atoms): 7 to 235 s each on 4 vCPUs (AMD EPYC, Intel Xeon).", "search by a learned potential (OrbMol-v2) plus a model of solvation, 2 runs (3 to 6 atoms): 10 to 93 s each on 4 vCPUs (AMD EPYC).", "def2-TZVPD single points in PySCF, in four functionals in SMD water, and in ωB97M-V also in C-PCM and a vacuum, 5 runs (3 to 14 atoms): 18 to 278 s each on 4 vCPUs (AMD EPYC)."]}